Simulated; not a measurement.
{"formula": "Pt0.5Pd0.5Ge", "space_group": "Pnma", "property": "random alloy", "of": {"alloy": "Pt1-xPdxGe", "x": 0.5}, "method": {"name": "r²SCAN on a special quasirandom cell of 64 atoms, at 0 K and without the entropy of mixing", "program": "The DFT code, and icet 4.0 for the arrangement", "known_error": "We have no test on such alloys, and in our tests on eight alloys of two metals, the mixing energy missed the measured or fitted one by 17 meV per atom on average, and by 48 in Cu–Au."}, "notes": ["Neither end member was found to have moments, and the cell was calculated without spin.", "The formation energy is relative to fcc Pt, fcc Pd (ferromagnetic in r²SCAN, unlike the real metal; the moments lower that metal by about 10 meV per Pd atom) and diamond Ge."], "caution": "Some of these results are doubtful; see the notes after them.", "structure": {"cell": {"a": 5.766, "b": 3.649, "c": 6.192}, "sites": [[{"Pt": 0.5, "Pd": 0.5}, "4c", -0.001, 0.25, 0.1927], ["Ge", "4c", 0.313, 0.25, 0.9169]], "relaxed_in": "r²SCAN", "starting_structure": "one between the relaxed PtGe and PdGe, both begun in the structure of PtGe, which is a measured one from the Crystallography Open Database"}, "values": {"mixing_energy_meV_per_atom": -11.5, "interaction_parameter_eV_per_shared_site": -0.092, "formation_energy_eV_per_atom": -0.456, "density_g_per_cm3": 11.39, "volume_Å3_per_atom": 16.29, "volume_above_vegards_law_percent": 0.0}, "ground_state": {"method": "r²SCAN", "program": "dft", "energy_above_hull_meV_per_atom": 6}, "notes_on_the_results": {"notes": ["Among measured and predicted phases the hull is of PdPtGe2 (P2_1/m), and lies 17 meV per atom below the end members in this structure, from which the mixing energy is taken.", "The mixing energy takes the end members on the cell's own k-points, and would be −10.6 meV per atom with them on their usual meshes. In our tests on small cells of metals, the k-points left errors of up to 4 meV per atom in the mixing energy.", "The structure is the supercell's average, in PtGe's symmetry, and the atoms lie up to 0.06 Å from its sites. A learned potential took the relaxation's first steps, and DFT finished it.", "The crystal lies 6 meV per atom above another structure of this formula, one from OQMD in space group P2_1/m. That structure has a formation energy of −0.463 eV per atom and 16.3 Å³ per atom, and is listed with 8 atoms in its primitive cell. On its own mesh of k-points, that structure's gap is zero in r²SCAN."]}, "run_times": {"this_property": ["r²SCAN single point, 5 runs (8 atoms): from 9 s (72 k-points, spin-polarised) to 44 s (648 k-points) on 4 vCPUs, summing to 2.0 min.", "r²SCAN relaxation, 2 runs (8 atoms): 8 s (300 k-points, 5 steps) and 10 s (648 k-points, 4 steps) on 16 vCPUs (AMD EPYC).", "r²SCAN single point with band energies (8 atoms, 350 k-points, bands at 271 k-points): 10 s on 16 vCPUs (AMD EPYC).", "r²SCAN single point with density of states (8 atoms, 160 k-points, 1,280-point k-mesh for the density of states): 13 s on 4 vCPUs (AMD EPYC).", "r²SCAN+SOC single point with density of states (8 atoms, 160 k-points, 1,280-point k-mesh for the density of states): 25 s on 16 vCPUs (AMD EPYC).", "The learned potential PET-MAD, first guess at the structure, which DFT may not use (8 atoms): 14 s on 4 vCPUs (AMD EPYC).", "r²SCAN single point, 7 runs (8 atoms): from 8 s (240 k-points, light settings) to 31 s (1,000 k-points) on 4 vCPUs (AMD EPYC), summing to 2.1 min.", "r²SCAN single point (64 atoms, 5×5×5 k-mesh): 5.1 min on 16 vCPUs (AMD EPYC).", "r²SCAN relaxation, 3 runs: from 12 s (8 atoms, 320 k-points, 5 steps) to 4.5 min (64 atoms, 48 k-points, 4 steps) on 16 vCPUs, summing to 5.0 min.", "r²SCAN single point with band energies (8 atoms, 320 k-points, bands at 292 k-points): 10 s on 16 vCPUs (AMD EPYC).", "The learned potential PET-MAD, relaxations of the shaken end members, with the choice of their supercell (64 atoms): 51 s on 4 vCPUs (AMD EPYC).", "icet and the learned potential PET-MAD, search for a special quasirandom structure, and its relaxation to start DFT from (64 atoms): 38 s on 4 vCPUs (AMD EPYC).", "Together these used 3.4 vCPU-hours.", "Of these, the runs added for a random alloy's supercell (methods run: r²SCAN, a learned potential) used 3.2 vCPU-hours.", "A calculation may also rest on runs that weren't added for it.", "Its runs, timed or not, include those on its pure end members."]}}